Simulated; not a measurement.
{"formula": "PdPtZn6", "space_group": "P4/mmm", "property": "relaxed structure and formation energy", "method": {"name": "r²SCAN", "program": "our DFT code", "known_error": "On alloys and other crystals with few anions or none in our tests, it missed measured formation enthalpies by 0.05 eV per atom and volumes by 1.5% on average. Its competing phases and elements may have used one too. Put on one zero, their energies agreed within 0.13 meV per atom in nine of ten, but about one magnetic run in fifty ended in another state."}, "notes": ["A learned potential took the relaxation's first steps, and DFT finished it. No distortion of lower symmetry was looked for, except any that an order of spins or orbitals brings, so the crystal may be unstable against one.", "The values with spin–orbit coupling rest on a further run, with no atom moved. All the others leave it out. In our tests on six compounds, our DFT code and VASP differed by 0.01 eV per atom on average in the coupling's effect on the formation energy.", "The hull is built from a list of measured and predicted phases of these elements, in the same method. Most of those were relaxed by a learned potential and then loosely by DFT, which in a few left the potential's cell as it was.", "In our tests the cohesive energies of 22 transition metals missed by 0.4 eV per atom on average, and a compound carries its elements' errors in proportion.", "The states at the Fermi level are averaged over about 0.1 eV.", "A label such as Zn1 counts that element's sites, in the structure's order.", "The formation energy is relative to fcc Pd (ferromagnetic in r²SCAN, unlike the real metal; the moments lower that metal by about 10 meV per Pd atom), fcc Pt and hcp Zn.", "Our list of phases has no other structure of this formula, so none was compared."], "structure": {"cell": {"a": 3.834, "c": 7.579}, "sites": [["Pd", "1a", 0, 0, 0], ["Pt", "1b", 0, 0, 0.5], ["Zn", "1c", 0.5, 0.5, 0], ["Zn", "1d", 0.5, 0.5, 0.5], ["Zn", "4i", 0, 0.5, 0.2501]], "relaxed_in": "r²SCAN", "before_relaxation": {"source": "a calculated one from the Alexandria database", "space_group": "P4/mmm", "cell": {"a": 3.873, "c": 7.727}, "sites": [["Pd", "1a", 0, 0, 0], ["Pt", "1b", 0, 0, 0.5], ["Zn", "1c", 0.5, 0.5, 0], ["Zn", "1d", 0.5, 0.5, 0.5], ["Zn", "4i", 0, 0.5, 0.2506]]}}, "values": {"formation_energy_eV_per_atom": -0.377, "energy_above_hull_meV_per_atom": 32, "cohesive_energy_eV_per_atom": 2.7, "band_gap_eV": 0.0, "states_at_fermi_level_per_eV_per_atom": 0.27, "unenhanced_sommerfeld_coefficient_mJ_per_K2_per_mol_of_atoms": 0.63, "density_g_per_cm3": 10.34, "volume_Å3_per_atom": 13.93, "magnetic_order": "none", "formation_energy_with_spin_orbit_eV_per_atom": -0.366, "band_gap_with_spin_orbit_eV": 0.0, "states_at_fermi_level_with_spin_orbit_per_eV_per_atom": 0.27, "dimensions_of_bonding": 3, "is_polar": false, "nearest_neighbours_Å": {"Pt–Zn": 2.69, "Zn–Zn": 2.69, "Pd–Zn": 2.7}, "neighbours": {"Pd": "12 Zn (8 at 2.70 and 4 at 2.71 Å) [cuboctahedron]", "Pt": "12 Zn (8 at 2.69 and 4 at 2.71 Å) [cuboctahedron]", "Zn1": "8 Zn at 2.70 Å and 4 Pd at 2.71 Å [cuboctahedron]", "Zn2": "8 Zn at 2.69 Å and 4 Pt at 2.71 Å [cuboctahedron]", "Zn3": "2 Pt at 2.69 Å, 8 Zn (2 at 2.69, 2 at 2.70 and 4 at 2.71 Å) and 2 Pd at 2.70 Å [cuboctahedron]"}, "shortest_distances_of_other_pairs_Å": {"Pd–Pt": 3.79, "Pd–Pd": 3.83, "Pt–Pt": 3.83}, "lowest_mixture_of_other_formulas": [{"formula": "PdZn3", "space_group": "I4/mmm", "share_of_atoms": 0.5, "formation_energy_eV_per_atom": -0.376, "structure_is_from": "the Materials Project"}, {"formula": "PtZn3", "space_group": "I4/mmm", "share_of_atoms": 0.5, "formation_energy_eV_per_atom": -0.441, "structure_is_from": "the Materials Project"}], "energy_above_that_mixture_meV_per_atom": 32}, "notes_on_the_results": {"notes": ["The relaxed crystal is itself among the listed phases, one from Alexandria.", "No lower state came from starting with parallel spins."]}, "run_times": {"relaxation_and_ground_state": ["The learned potential PET-MAD, first guess at the structure, which DFT may not use (8 atoms): 10 s on 4 vCPUs (Intel Xeon).", "Our DFT code, r²SCAN single point, 5 runs (8 atoms): from 7 s (72 k-points, spin-polarised) to 13 s (810 k-points) on 4 vCPUs (AMD EPYC), summing to 51 s.", "Our DFT code, r²SCAN relaxation (8 atoms, 384 k-points, 7 steps): 22 s on 4 vCPUs (AMD EPYC).", "Our DFT code, r²SCAN relaxation (8 atoms, 810 k-points, 5 steps): 9 s on 16 vCPUs (AMD EPYC).", "Our DFT code, r²SCAN single point with band energies (8 atoms, 384 k-points, bands at 175 k-points): 19 s on 4 vCPUs (AMD EPYC).", "Our DFT code, r²SCAN single point with density of states (8 atoms, 216 k-points, 1,728-point k-mesh for the density of states): 18 s on 4 vCPUs (AMD EPYC).", "Our DFT code, r²SCAN+SOC single point with density of states (8 atoms, 216 k-points, 1,728-point k-mesh for the density of states): 19 s on 16 vCPUs (AMD EPYC).", "Together these used 15 vCPU-minutes."]}}